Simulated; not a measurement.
{"formula": "SrS", "space_group": "Fm-3m", "property": "orbital make-up of the electronic states", "method": {"name": "r²SCAN+rVV10, with Löwdin's projections of the states", "program": "our DFT code", "known_error": "In our tests on 61 crystals, our DFT code and VASP agreed within 0.05 eV on a centre and 1 point on a share nine times in ten, but another choice of orbitals often changes a share by 10 to 60% of itself, and typically moves a centre by 0.1 eV, or by 0.3 for an early metal's d and 0.7 for a metal's p."}, "notes": ["Our DFT code projects the states on free atoms' orbitals, made orthogonal by Löwdin's method, and our own script averages over energy, so counts and shares are approximate.", "A shell's centre is the mean energy of the middle 80% of its filled states, over all its element's atoms, and its marks are the means around their 10% and 90% points. Its count includes its share of the bonds, so a formally empty shell has one too.", "Energies are from the valence-band top, and states are counted down to −17 eV. A shell may have gaps between its marks, so its centre is a mean and needn't be a level. Weight in a distant band can pull a mark far out, and the centre too.", "The shares of the highest filled and the lowest empty state are means over any states that are degenerate with them. Those within 0.3 eV can differ, since a flatter band nearby can outweigh that state.", "The rest of the states lies in shells that aren't named, such as most elements' outer s, or in no orbital, as between the atoms. Most metals' empty p shells aren't projected on, so their neighbours' counts and shares take in part of that weight.", "The empty d shell of Sr is projected on for the shares, and not for the counts.", "The d shell of Sr is wide enough to take in part of the neighbours' states, so its weight in the filled states can be too high.", "The remaining notes are on the crystal's structure and ground state.", "The gap in r²SCAN+rVV10 is typically 20 to 30% too narrow, by our tests."], "values": {"filled_shells": {"S 3p": {"electrons_per_atom": 5.5, "centre_eV": -1.09, "lower_mark_eV": -1.9, "upper_mark_eV": -0.5}}, "shares_within_0.3_eV_of_the_valence_band_top_percent": {"S 3p": 93, "Sr 4d": 5, "the rest": 2}, "shares_within_0.3_eV_of_the_conduction_band_bottom_percent": {"Sr 4d": 95, "S 3p": 2, "the rest": 3}, "shares_of_the_highest_filled_state_percent": {"S 3p": 98, "the rest": 2}, "shares_of_the_lowest_empty_state_percent": {"Sr 4d": 97, "the rest": 3}}, "structure": {"cell": {"a": 6.017}, "sites": [["Sr", "4a", 0, 0, 0], ["S", "4b", 0.5, 0.5, 0.5]], "relaxed_in": "r²SCAN+rVV10", "starting_structure": "a measured one from the Crystallography Open Database"}, "ground_state": {"method": "r²SCAN+rVV10", "program": "our DFT code", "energy_above_hull_meV_per_atom": 0, "magnetic_order": "none"}, "run_times": {"this_property": ["Our DFT code, r²SCAN+rVV10 single point with density of states, 2 runs (2 atoms, 7×7×7 k-mesh, 16×16×16 k-mesh for the density of states): 3 to 6 s each on 4 vCPUs.", "Of these, the runs added for the analysis of the shells used 24 vCPU-seconds.", "Of these, the runs added for the analysis of the band edges used 12 vCPU-seconds."]}}